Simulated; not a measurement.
{"formula": "Ag2CdSiTe3S", "space_group": "Cm", "property": "band gap under pressure", "method": {"name": "r²SCAN+rVV10, from cells of slightly less and more volume with the shape and atoms relaxed, at 0 K", "program": "dft", "known_error": "In our tests of r²SCAN on nine mostly stiff crystals without moments, the gap's dE/d ln V was on average 1.0 eV from the measured one and its dE/dP 7 meV per GPa, though a soft crystal's error per GPa can be many times that."}, "notes": ["The slopes leave out spin–orbit coupling, which can change them.", "The remaining notes are on the crystal's structure and ground state.", "r²SCAN+rVV10 puts Cu's and Ag's filled d levels too high, so such a compound's gap is typically 0.6 to 1.1 eV too narrow, and can close."], "caution": "Some of these results are doubtful; see the notes after them.", "values": {"gap_slope_with_pressure_meV_per_GPa": 78.0, "gap_slope_with_log_volume_eV": -3.67, "least_direct_gap_slope_with_log_volume_eV": null, "hydrostatic_bulk_modulus_GPa": 47.0}, "structure": {"cell": {"a": 8.512, "b": 8.705, "c": 7.389, "beta": 124}, "sites": [["Ag", "4b", 0, 0.221, 0], ["Cd", "2a", 0.5042, 0, 0.465], ["Si", "2a", 0.0198, 0, 0.4628], ["Te", "2a", 0.6597, 0, 0.2077], ["Te", "4b", 0.1175, 0.2275, 0.7153], ["S", "2a", 0.1288, 0, 0.2621]], "relaxed_in": "r²SCAN+rVV10", "starting_structure": "a calculated one from the Open Quantum Materials Database"}, "ground_state": {"method": "r²SCAN+rVV10", "program": "dft", "energy_above_hull_meV_per_atom": 63, "band_gap_eV": 0.72, "band_gap_with_spin_orbit_eV": 0.68, "magnetic_order": "none"}, "notes_on_the_results": {"notes": ["With 2% less and more volume (steps of 0.02 in ln V), and the shape and atoms relaxed, the pressure changes by +0.97 and −0.92 GPa, which is a bulk modulus of 47.0 GPa. Each 1% of volume changes a by 0.34%, b by 0.28% and c by 0.38%, and the angles too.", "The r²SCAN+rVV10 gap changes by +78 meV when squeezed and by −68 meV when stretched, so dE/d ln V is −3.67 eV and dE/dP is 78.0 meV per GPa.", "The least direct gap changes by +105 meV when squeezed and by −81 meV when stretched. Those make no single slope. The squeezed side alone gives a dE/d ln V of −5.25 eV and the stretched side −4.04, and neither counts as a result."]}, "run_times": {"this_property": ["r²SCAN+rVV10 relaxation in a fixed cell, 9 runs (8 atoms, 180 k-points): from 18 s (3 steps) to 37 s (5 steps) on 16 vCPUs (AMD EPYC), summing to 4.1 min.", "r²SCAN+rVV10 single point with band energies, 2 runs (8 atoms): 9 s (100 k-points, bands at 59 k-points) and 12 s (5×5×5 k-mesh, bands at 60 k-points) on 16 vCPUs (AMD EPYC).", "r²SCAN+rVV10 single point with band energies (8 atoms, 100 k-points, bands at 46 k-points): 33 s on 4 vCPUs (AMD EPYC).", "Together these used 74 vCPU-minutes."]}}